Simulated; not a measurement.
{"step": "CHCNCH* → CHNC* + CH*", "face": "Ir(111)", "about": "Part of a network of reactions for the thermal atomic layer deposition of Ir on itself. The slab was cut from the crystal at rev-vdW-DF2's lattice (a = 3.859 Å), and is 11.1 Å thick, with its lowest 67% of atoms held. In rev-vdW-DF2's tests of this slab with Cl, CO and an adatom, a finer k-mesh than the energies' moved an energy of adsorption by up to 0.02 eV (1.0%), a wider cell (where the site was the same) by 0.05 eV (2.3%), and more held layers by 0.06 eV (2.9%), where the percentages are of those energies' mean size.", "method": "Plane-wave PAW DFT in our DFT code. rev-vdW-DF2 made the structures and vibrations, from starts that learned potentials proposed, and r²SCAN+rVV10, optB88-vdW and RPBE are single points on those structures. optB88-vdW is close kin to rev-vdW-DF2, so their agreement shows little, and RPBE has no dispersion, so it binds large fragments too weakly. A star marks what is adsorbed. Each fragment is alone in its cell on a clean face, where a film that grows is crowded and rough. Energies are electronic, with no zero-point energy unless they say so. The slab is Ir96, with its lowest 64 atoms held, in a cell of 1.03 nm² by 27.5 Å, with a dipole correction. Its k-mesh is 2×2 shifted for structures and 3×3 shifted for energies, which are extrapolated from a Gaussian smearing of 0.2 eV. Each energy had a search for lower electronic states. rev-vdW-DF2's also tested for a magnet, and the other methods have spin only where it found one. Wavenumbers are with the slab held still, so by the reduced mass the stretch of a bond to one of its atoms is too low, by up to about half where that atom is much the lighter. Reactants and products are each at their lowest found, and apart, from runs that aren't among those timed here. Atoms count as bonded within 1.22 times the sum of their covalent radii plus 0.1 Å, and hollows of different stacking aren't told apart.", "search": "The learned potential PET-MAD began 18 scans and 40 guesses with the bonds half made, and refined the lowest, which it also tried at 24 other places. Another learned potential climbed from 32 copies of the lowest tops. DFT tried 3 of the lowest paths, and a lower one may exist. Moves between sites and conformers are taken to be faster than the step. One calculator jumped between all these structures, which is the likely cause of any warning on its trajectory's energy.", "known_errors": ["Against 15 barriers of small molecules on Ru, Rh, Ir and NiAl, derived from measurements (three are those of functionals that match molecular beams, one of them RPBE), the mean absolute error was 0.41 eV (46% of the mean size) in rev-vdW-DF2, 0.50 (55%) in r²SCAN+rVV10, 0.35 (39%) in optB88-vdW and 0.16 (18%) in RPBE. On average rev-vdW-DF2 put the 7 from the gas 0.56 eV (77%) too low, the 5 splittings on the surface 0.29 eV (31%) too low and the 3 recombinations 0.28 eV (22%) too high. In rev-vdW-DF2, 29 differences between them of over 0.2 eV (0.87 on average) were 58% off, and 86% had the right sign. So rev-vdW-DF2 missed our pass mark (0.2 eV and 25%, with differences under 50% off and 85% right in sign). RPBE met it. Trends between faces are barely tested. No measured case had a halogen, a precursor or a large ligand, or was on Mo or a silicide.", "A random 162 steps were searched again on PET-MAD alone, about three times as hard and from another seed. In rev-vdW-DF2 its top was over 0.1 eV lower (about 14% of a typical barrier) in 24, and that much higher in 11. Only 10 of the lower ones were converged saddles that lead to the products, and those were at most 0.5 eV lower.", "As a test of the program alone, VASP made r²SCAN+rVV10 single points on the same structures for 1099 steps of smaller fragments without spin. Its barriers differed from our DFT code's by a mean 0.004 eV (0.6% of their mean size), and by at most 0.03."], "outcome": "The top is a saddle that was converged on DFT's forces, with a negative curvature along its mode. DFT relaxations from its two sides gave the structures before and after it. Those could stop at 0.05 eV/Å, so either may be a shelf and no true minimum.", "top_above_the_reactants_eV": {"rev-vdW-DF2": 1.19, "r²SCAN+rVV10": 1.22, "optB88-vdW": 1.25, "RPBE": 1.23, "range": "0.06 eV, 5% of their mean size (0.06 eV without RPBE)"}, "reaction_energy_eV": {"rev-vdW-DF2": 0.04, "r²SCAN+rVV10": -0.04, "optB88-vdW": 0.11, "RPBE": 0.02, "range": "0.15 eV, of values near zero (0.15 eV without RPBE)", "signs": "differ"}, "rates": {"about": "By transition-state theory, at kT/h over the highest in free energy of the top and the two sides, with no tunnelling, diffusion or count of equivalent paths. Where two fragments meet, a constant is per site, and is to be multiplied by both coverages. The adsorbate's atoms vibrate harmonically on a rigid slab, with imaginary modes and those under 50 cm⁻¹ raised to that, which understates the entropy of what is loosely bound.", "°C": [200, 300, 400], "forward": {"rev-vdW-DF2_zero_point_change_to_the_top_eV": -0.08, "rev-vdW-DF2_prefactor_over_the_top_at_300_°C_per_s": "8.0e+12", "log10_rate_constant_per_s": {"rev-vdW-DF2": [1.1, 3.2, 4.7], "r²SCAN+rVV10": [0.8, 2.9, 4.5], "optB88-vdW": [0.4, 2.6, 4.2], "RPBE": [0.7, 2.8, 4.4], "range": [0.7, 0.6, 0.5], "range_without_RPBE": [0.7, 0.6, 0.5]}}, "backward": {"rev-vdW-DF2_zero_point_change_to_the_top_eV": -0.01, "rev-vdW-DF2_prefactor_over_the_top_at_300_°C_per_s": "4.8e+12", "log10_rate_constant_per_s": {"rev-vdW-DF2": [0.6, 2.7, 4.2], "r²SCAN+rVV10": [-0.6, 1.8, 3.4], "optB88-vdW": [0.6, 2.7, 4.2], "RPBE": [0.0, 2.2, 3.8], "range": [1.2, 0.9, 0.8], "range_without_RPBE": [1.2, 0.9, 0.8]}}}, "in_rev-vdW-DF2": {"apart": {"CHCNCH*": "C to 2 Ir (×2); C to 1 Ir", "CH*": "C to 3 Ir", "CHNC*": "C to 3 Ir; C to 1 Ir"}, "along_the_path": {"before": {"eV_against_the_top_on_the_structures_mesh": -1.16, "parting_C1–C3_Å": 1.41, "bonded": "C to 2 Ir (×2); C to 1 Ir"}, "top": {"eV_against_the_top_on_the_structures_mesh": 0.0, "parting_C1–C3_Å": 1.89, "bonded": "C to 3 Ir; C to 2 Ir; C to 1 Ir"}, "after": {"eV_against_the_top_on_the_structures_mesh": -0.92, "parting_C1–C3_Å": 2.78, "bonded": "C to 3 Ir (×2); C to 1 Ir"}}, "at_the_top": {"bonds_to_the_slab_Å": {"C1–Ir(s)": [2.01, 2.08, 2.2], "C3–Ir(s)": [1.99, 2.03], "C5–Ir(s)": [2.0]}, "own_bonds_Å": {"C1–H2": 1.1, "C1–C3": 1.89, "C3–N4": 1.35, "N4–C5": 1.31, "C5–H6": 1.1}, "bader_charge_e": -0.57, "bader_charges_e": {"C1": -0.4, "H2": 0.12, "C3": 0.25, "N4": -1.11, "C5": 0.48, "H6": 0.08}, "work_function_eV": {"clean": 5.75, "with_it": 5.47}, "d_band_centre_of_the_bonded_atoms_when_clean_eV": -2.13, "largest_move_of_a_slab_atom_Å": 0.21, "wavenumbers_cm-1": "556i 168 193 322 432 441 472 512 603 614 755 797 884 1070 1232 1330 3019 3026", "structure_Å": "C1 0.00 0.00 1.39; H2 0.01 0.28 2.45; C3 -0.76 -1.73 1.50; N4 -1.50 -2.12 2.56; C5 -2.56 -2.78 2.17; H6 -3.24 -3.18 2.93; Ir(s) -0.07 1.78 0.09; Ir(s) 1.39 -0.60 0.08; Ir(s) -1.51 -0.52 0.05; Ir(s) -0.03 -2.94 0.10; Ir(s) -2.89 -2.98 0.20"}}, "run_times": ["a search for a fragment's poses with the learned potential PET-MAD (102 atoms): 532 s on 16 vCPUs (Intel Xeon).", "a search for a step's saddles with the learned potential PET-MAD (102 atoms): 806 s on 16 vCPUs (Intel Xeon).", "rev-vdW-DF2 search for a saddle and its ends in our DFT code, with the learned potential PET-MAD choosing the steps (102 atoms): 983 s on 16 vCPUs (AMD EPYC).", "rev-vdW-DF2 relaxation of a slab in our DFT code (96 atoms): 58 s on 16 vCPUs (AMD EPYC).", "rev-vdW-DF2 single point on a slab in our DFT code, with a search for lower electronic states, 3 runs (96 to 102 atoms): 30 to 481 s each on 16 vCPUs (AMD EPYC).", "r²SCAN+rVV10 single point on a slab in our DFT code, with a search for lower electronic states, 2 runs (96 to 102 atoms): 206 to 235 s each on 16 vCPUs (AMD EPYC).", "optB88-vdW single point on a slab in our DFT code, with a search for lower electronic states, 2 runs (96 to 102 atoms): 52 to 181 s each on 16 vCPUs (AMD EPYC, Intel Xeon).", "RPBE single point on a slab in our DFT code, with a search for lower electronic states, 2 runs (96 to 102 atoms): 39 to 123 s each on 16 vCPUs (AMD EPYC, Intel Xeon).", "searches for saddles and their ends with a learned potential, and not DFT (102 atoms): 5 s on one shared H100.", "rev-vdW-DF2 force constants of an adsorbate by finite differences in our DFT code (102 atoms): 3,260 s on 16 vCPUs (Intel Xeon)."]}